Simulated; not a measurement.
{"material": "amorphous SiO₂/largely crystalline HfO₂ with an oxide layer of 50% Dy and 50% Ti", "family": "dipole layers between amorphous silica and largely crystalline hafnia", "design": {"dopant": "Dy", "codopant": "Ti", "share": 50}, "added_cations_1e14_per_cm2": {"Dy": 3.63, "Ti": 3.63}, "method": "Learned potentials made this structure. NEP89 quenched the two films, and PET-MAD relaxed them, and then, with every mass set to 25 u, melted the middle of the stack at 5000 K, held it at 3200 K for 4.5 ps, cooled it to 1400 K in 9 ps and then to 100 K, and relaxed it. r²SCAN in our DFT code at 500 eV (PAW, Γ point, dipole correction) then relaxed it for up to 12 steps, towards 0.12 eV/Å. Atoms tagged 0 stayed where the potentials put them, and those tagged 2 moved as one body. The undoped stacks' and crystalline oxides' values were calculated beforehand in our DFT code, with the same PAW files. A threshold shift is the vacuum step of a blank, which is the same stack with a layer of HfO₂, less this stack's. The learned potential is poor for open 4f shells, so it melted Y in place of Dy, and only the DFT relaxation tells the two apart. There Dy is trivalent, with its 4f electrons held in the core, so their levels are left out of the gap.", "check_against_measurements": "This method missed its check: for six elements, differences between mean shifts were 0.32 V off, where 0.25 was allowed and predicting no change gives 0.44. That supports a large change's direction, and not its size. The other quantities are unchecked. Measured with Dy alone, in other stacks: about −0.25 V from a 1 nm cap, of which an unknown share reached the interface (Van Elshocht et al., Journal of Vacuum Science and Technology B 27, 209, 2009). Measured with Ti alone, in other stacks: about +0.25 V for 1 nm of its oxide (Maeng et al., Applied Physics Letters 96, 082905, 2010).", "limits": "There is no silicon channel, gate metal or fixed charge, and the layer was put at the interface by hand. The potentials have no explicit long-range electrostatics. PET-MAD's energies favour large dipoles more than r²SCAN's do, so it probably exaggerates differences between layers. The slab's free faces can set its gap. The melt's height is fixed by an assumed volume for each oxide, which the added thickness mostly repeats.", "note": "This is one small glass. Its step scatters from glass to glass by 0.6 to 1.2 V, depending on the layer, so only the mean of many is a prediction. A state's shares are as our DFT code divides it among the atoms, and another division would give other shares.", "caution": "Some of these results are doubtful; see the notes after them.", "zero_of_the_shifts": "The blank only adds HfO₂ to HfO₂, which should shift nothing, yet its vacuum step lies 0.26 ± 0.05 V from that of the stack with no layer, for an unknown cause. So the zero of these shifts is unsure by about that much, and those from the blank were mostly more negative than the measured ones. This layer's mean shift is negative from the blank and positive from the stack with no layer, so the calculation doesn't show which way it moves a threshold.", "threshold_shift_of_all_cells_V": {"mean": -0.219, "standard_error": 0.068, "cells": 127, "mean_from_the_stack_with_no_layer": 0.053}, "r2SCAN": {"vacuum_step_hafnia_less_silica_eV": -1.729, "slab_gap_eV": 3.143, "highest_filled_state_shares": {"O": 0.95, "Si": 0.04, "Hf": 0.0, "Ti": 0.0, "Dy": 0.01}, "lowest_empty_state_shares": {"O": 0.21, "Si": 0.01, "Hf": 0.04, "Ti": 0.74, "Dy": 0.0}, "threshold_shift_V": 0.315, "largest_force_left_eV_per_angstrom": 0.095, "dopants": {"Dy": {"effective_coordination_number": 5.17, "oxygen_bond_angstrom": 2.238, "share_of_its_oxygens_on_Si": 0.47, "share_of_its_oxygens_on_Hf": 0.53}, "Ti": {"effective_coordination_number": 4.12, "oxygen_bond_angstrom": 1.865, "share_of_its_oxygens_on_Si": 0.31, "share_of_its_oxygens_on_Hf": 0.69}}, "Si_O_Si_bridges": 41, "oxygens_on_one_Si": 14, "O_O_bonds": 0}, "structure_from_the_learned_potentials": {"cell_angstrom": [10.5, 10.5, 29.0], "elements": "O O O O O Si Si O Si Si Si O Si Si O O O Si O Si Si O O Si Si Si O O O O O Si O O O O O O O O Si O O O Si O O O O O O O O Si O O O Si Si O Si Si Si O Si O Si O O O O O Hf O O O Hf O Hf O O O O O O O Hf O O O Hf Hf O O O O Hf O O O O O O Hf Hf O Hf O Hf O O Hf O O Hf Hf O O Hf O Hf O Hf O Hf O Hf O O Hf O Hf O O Hf O O O O O O O Hf Hf O O O O Ti Ti Dy O O O O O Dy Ti Ti O O Dy O O Dy O", "tags": "1010110000001111001011010011000100110011101000010101110010110100101101102112222212121122122122212121111111122221112221122112111222121212212112111111111111111111111111", "positions_angstrom": [[6.243, 7.435, 12.06], [6.463, 9.793, 5.27], [8.361, 5.994, 12.217], [7.145, 3.904, 5.651], [5.925, 4.842, 12.379], [9.361, 0.814, 9.053], [5.062, 9.721, 6.108], [4.737, 3.018, 6.194], [2.286, 0.317, 6.188], [1.471, 7.931, 7.457], [6.609, 5.971, 8.543], [3.157, 4.156, 7.924], [1.867, 5.219, 12.076], [9.64, 6.117, 11.224], [1.266, 8.165, 9.044], [2.052, 2.414, 15.345], [5.326, 6.929, 8.169], [5.747, 4.28, 6.386], [3.1, 6.003, 12.772], [3.699, 2.698, 7.384], [0.368, 8.735, 10.283], [4.759, 2.884, 11.086], [3.79, 0.089, 5.552], [5.555, 3.203, 12.452], [8.681, 3.822, 6.219], [6.807, 9.943, 8.537], [10.029, 10.09, 9.87], [3.899, 8.541, 14.52], [4.597, 8.189, 5.998], [6.177, 4.528, 7.937], [0.676, 4.201, 8.563], [3.842, 1.909, 10.131], [8.748, 3.639, 7.839], [8.982, 10.395, 5.331], [0.455, 5.971, 12.146], [6.798, 5.841, 10.106], [1.889, 9.407, 6.899], [8.011, 6.479, 7.822], [9.703, 2.241, 9.782], [7.719, 0.713, 9.018], [2.137, 4.057, 9.218], [4.516, 2.015, 8.603], [6.773, 2.247, 12.748], [9.978, 0.842, 7.547], [9.97, 1.032, 5.931], [5.452, 10.163, 7.647], [8.366, 7.775, 5.508], [2.372, 2.614, 9.897], [2.732, 6.909, 7.204], [1.726, 7.403, 15.462], [0.962, 0.732, 5.324], [2.031, 10.053, 15.006], [3.537, 0.549, 10.88], [2.735, 8.695, 15.628], [9.45, 2.54, 5.572], [2.49, 1.681, 7.061], [5.44, 6.11, 14.859], [7.912, 9.303, 5.849], [6.406, 9.058, 11.559], [6.46, 9.153, 9.938], [9.066, 6.73, 6.563], [6.843, 5.972, 11.691], [4.341, 6.862, 6.859], [4.889, 5.607, 5.954], [1.07, 3.423, 14.502], [9.337, 5.275, 5.881], [9.732, 3.726, 9.114], [7.635, 9.598, 12.45], [0.046, 7.358, 6.893], [2.261, 5.057, 10.505], [9.412, 4.856, 10.221], [7.828, 9.237, 7.483], [9.538, 9.438, 22.19], [8.339, 7.966, 18.513], [8.348, 4.5, 17.576], [0.15, 0.688, 21.91], [6.869, 7.688, 23.281], [5.718, 2.438, 23.72], [4.278, 2.436, 22.201], [2.91, 9.43, 23.663], [7.46, 7.41, 15.804], [0.466, 5.938, 23.726], [5.39, 7.446, 18.5], [5.718, 5.941, 23.72], [1.427, 7.843, 19.409], [0.151, 9.941, 17.291], [6.87, 4.189, 23.286], [2.908, 5.933, 23.674], [6.757, 10.041, 15.422], [0.151, 4.186, 21.914], [9.535, 2.438, 22.193], [9.089, 3.41, 16.032], [2.872, 0.686, 21.715], [5.398, 4.186, 21.904], [2.909, 2.428, 23.679], [4.659, 1.768, 16.09], [9.536, 5.938, 22.189], [5.416, 0.797, 18.569], [0.466, 2.435, 23.73], [9.562, 10.274, 14.895], [4.139, 2.674, 20.129], [9.301, 2.168, 19.999], [9.806, 9.531, 20.006], [2.26, 4.349, 19.428], [0.537, 0.708, 15.746], [7.665, 2.049, 15.719], [6.858, 5.596, 16.29], [5.399, 7.684, 21.895], [4.281, 5.934, 22.2], [2.876, 7.674, 21.714], [8.157, 2.442, 23.658], [6.892, 7.642, 19.749], [1.747, 0.979, 19.024], [5.385, 4.353, 17.268], [1.618, 7.683, 23.3], [1.616, 4.183, 23.306], [8.126, 4.188, 21.701], [10.193, 2.006, 17.161], [3.43, 7.674, 18.918], [8.126, 0.692, 21.701], [6.866, 0.689, 23.284], [6.943, 5.499, 19.697], [10.33, 0.714, 18.855], [8.157, 9.439, 23.651], [8.783, 4.201, 19.519], [0.392, 4.122, 19.152], [7.197, 0.799, 19.773], [2.873, 4.176, 21.722], [0.467, 9.436, 23.727], [4.283, 9.434, 22.192], [10.234, 2.412, 14.415], [1.618, 0.684, 23.302], [6.915, 2.874, 19.517], [0.154, 7.689, 21.906], [5.479, 4.243, 19.269], [5.718, 9.438, 23.714], [8.158, 5.942, 23.653], [6.63, 9.511, 20.283], [8.128, 7.686, 21.698], [3.871, 9.375, 20.033], [5.116, 9.532, 12.391], [5.396, 0.688, 21.899], [6.349, 0.969, 16.711], [3.581, 0.776, 19.537], [2.357, 5.873, 17.994], [8.015, 0.356, 18.016], [4.507, 3.382, 13.725], [0.412, 4.575, 15.527], [10.203, 7.69, 19.293], [4.143, 5.167, 14.025], [2.991, 9.813, 12.543], [3.972, 5.658, 19.978], [1.31, 8.989, 11.551], [10.376, 6.97, 17.395], [3.088, 4.825, 15.457], [9.546, 6.085, 20.099], [5.991, 8.253, 14.299], [3.64, 3.207, 16.318], [1.185, 6.101, 16.568], [2.986, 3.189, 17.972], [1.613, 3.89, 13.051], [8.007, 0.817, 13.728], [3.2, 8.714, 17.184], [7.895, 4.641, 15.026], [8.734, 8.962, 16.592], [9.716, 7.566, 10.522]]}, "structure_after_r2SCAN": {"cell_angstrom": [10.5, 10.5, 29.0], "elements": "O O O O O Si Si O Si Si Si O Si Si O O O Si O Si Si O O Si Si Si O O O O O Si O O O O O O O O Si O O O Si O O O O O O O O Si O O O Si Si O Si Si Si O Si O Si O O O O O Hf O O O Hf O Hf O O O O O O O Hf O O O Hf Hf O O O O Hf O O O O O O Hf Hf O Hf O Hf O O Hf O O Hf Hf O O Hf O Hf O Hf O Hf O Hf O O Hf O Hf O O Hf O O O O O O O Hf Hf O O O O Ti Ti Dy O O O O O Dy Ti Ti O O Dy O O Dy O", "tags": "1010110000001111001011010011000100110011101000010101110010110100101101102112222212121122122122212121111111122221112221122112111222121212212112111111111111111111111111", "positions_angstrom": [[6.251, 7.475, 11.986], [6.463, 9.793, 5.27], [8.378, 6.035, 12.195], [7.145, 3.904, 5.651], [5.878, 4.927, 12.314], [9.351, 0.815, 9.04], [5.062, 9.721, 6.108], [4.737, 3.018, 6.194], [2.286, 0.317, 6.188], [1.471, 7.931, 7.457], [6.609, 5.971, 8.543], [3.157, 4.156, 7.924], [1.959, 5.418, 11.901], [9.641, 6.135, 11.178], [1.27, 8.166, 9.039], [2.168, 2.525, 15.0], [5.326, 6.929, 8.169], [5.747, 4.28, 6.386], [3.157, 6.262, 12.584], [3.699, 2.698, 7.384], [0.337, 8.729, 10.248], [4.683, 2.917, 11.136], [3.79, 0.089, 5.552], [5.56, 3.28, 12.436], [8.681, 3.822, 6.219], [6.807, 9.943, 8.537], [10.009, 10.084, 9.84], [3.996, 8.592, 14.337], [4.597, 8.189, 5.998], [6.177, 4.528, 7.937], [0.676, 4.201, 8.563], [3.817, 1.95, 10.125], [8.748, 3.639, 7.839], [8.982, 10.395, 5.331], [0.488, 6.04, 12.058], [6.84, 5.831, 10.089], [1.889, 9.407, 6.899], [8.011, 6.479, 7.822], [9.705, 2.234, 9.776], [7.706, 0.716, 9.036], [2.144, 4.112, 9.191], [4.516, 2.015, 8.603], [6.821, 2.362, 12.605], [9.978, 0.842, 7.547], [9.97, 1.032, 5.931], [5.452, 10.163, 7.647], [8.366, 7.775, 5.508], [2.369, 2.703, 9.931], [2.732, 6.909, 7.204], [1.781, 7.554, 15.182], [0.962, 0.732, 5.324], [2.161, 10.165, 14.687], [3.488, 0.564, 10.804], [2.806, 8.818, 15.39], [9.45, 2.54, 5.572], [2.49, 1.681, 7.061], [5.506, 6.283, 14.717], [7.912, 9.303, 5.849], [6.452, 9.077, 11.46], [6.464, 9.08, 9.856], [9.066, 6.73, 6.563], [6.867, 6.017, 11.66], [4.341, 6.862, 6.859], [4.889, 5.607, 5.954], [1.196, 3.548, 14.18], [9.337, 5.275, 5.881], [9.736, 3.72, 9.11], [7.724, 9.579, 12.296], [0.046, 7.358, 6.893], [2.33, 5.245, 10.338], [9.412, 4.836, 10.23], [7.828, 9.237, 7.483], [9.619, 9.574, 21.773], [8.418, 8.136, 18.143], [8.514, 4.605, 17.184], [0.232, 0.825, 21.493], [6.951, 7.824, 22.864], [5.799, 2.574, 23.303], [4.36, 2.572, 21.783], [2.991, 9.566, 23.246], [7.642, 7.492, 15.482], [0.547, 6.075, 23.309], [5.459, 7.601, 18.103], [5.8, 6.078, 23.303], [1.493, 8.008, 19.036], [0.298, 10.082, 16.927], [6.951, 4.325, 22.869], [2.99, 6.069, 23.257], [6.959, 10.14, 15.144], [0.233, 4.323, 21.496], [9.616, 2.575, 21.776], [9.191, 3.533, 15.607], [2.954, 0.823, 21.298], [5.48, 4.322, 21.487], [2.991, 2.565, 23.262], [4.719, 1.707, 15.751], [9.618, 6.075, 21.772], [5.528, 0.938, 18.211], [0.548, 2.572, 23.313], [9.729, 10.405, 14.534], [4.195, 2.804, 19.712], [9.422, 2.319, 19.614], [9.889, 9.684, 19.614], [2.386, 4.428, 19.007], [0.669, 0.856, 15.396], [7.778, 2.156, 15.343], [7.01, 5.709, 16.024], [5.481, 7.821, 21.478], [4.362, 6.071, 21.782], [2.957, 7.81, 21.297], [8.238, 2.578, 23.241], [6.967, 7.771, 19.348], [1.839, 1.183, 18.602], [5.552, 4.349, 16.857], [1.699, 7.82, 22.882], [1.698, 4.32, 22.889], [8.207, 4.324, 21.284], [10.27, 2.141, 16.774], [3.508, 7.778, 18.624], [8.207, 0.829, 21.284], [6.948, 0.825, 22.866], [7.026, 5.621, 19.182], [10.417, 0.865, 18.465], [8.238, 9.575, 23.234], [8.902, 4.324, 19.12], [0.514, 4.249, 18.745], [7.28, 0.901, 19.39], [2.955, 4.312, 21.305], [0.548, 9.572, 23.31], [4.364, 9.571, 21.775], [10.365, 2.554, 14.033], [1.7, 0.82, 22.884], [7.017, 2.988, 19.142], [0.235, 7.825, 21.488], [5.574, 4.315, 18.86], [5.8, 9.574, 23.296], [8.239, 6.078, 23.236], [6.689, 9.628, 19.906], [8.209, 7.822, 21.281], [3.952, 9.518, 19.653], [5.2, 9.645, 12.265], [5.478, 0.824, 21.481], [6.49, 1.094, 16.364], [3.662, 0.897, 19.114], [2.435, 6.022, 17.663], [8.151, 0.497, 17.651], [4.616, 3.532, 13.788], [0.508, 4.699, 15.17], [10.277, 7.822, 18.909], [4.21, 5.404, 13.846], [3.02, 9.754, 12.415], [4.083, 5.784, 19.58], [1.257, 8.968, 11.527], [10.445, 7.109, 17.045], [3.132, 5.01, 15.217], [9.623, 6.206, 19.692], [6.093, 8.381, 14.14], [3.84, 3.268, 15.853], [1.269, 6.21, 16.246], [3.145, 3.353, 17.508], [1.837, 4.021, 12.779], [8.138, 0.884, 13.41], [3.234, 8.898, 16.938], [7.935, 4.755, 14.683], [8.895, 9.079, 16.21], [9.674, 7.565, 10.439]]}, "notes_on_the_results": {"known_limit": "Where our DFT code holds a lanthanide's 4f shell in the core, it uses pslibrary's PAW files with an added f projector. That projector was set by agreement with VASP, so a repeat in VASP isn't wholly independent. "}, "run_times": ["melt and quench of 2 cells with the learned potential PET-MAD, 64 runs (166 atoms): 2,446 to 5,198 s each on 4 vCPUs (AMD EPYC, Intel Xeon).", "r²SCAN relaxation in our DFT code, 127 runs (166 atoms): 114 to 1,018 s each on 16 vCPUs (AMD EPYC, Intel Xeon).", "HSE06 single point in our DFT code, 4 runs (166 atoms): 541 to 1,932 s each on 16 vCPUs (AMD EPYC, Intel Xeon)."]}